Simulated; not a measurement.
{"material": "Fd-3m MgAl₂O₄(100) on P-6m2 WN(10-12)", "what": "A dielectric film's permittivity, and the inverse capacitance of its ideal interface, calculated in r²SCAN+rVV10", "check_against_measurements": "The interface capacitance from this method failed its check against measurements, so it is only an ideal, abrupt interface's and shouldn't be taken for a real device's. On six measured capacitors it did worse than guessing, being about 60 m²/F too low for two of amorphous Al₂O₃, for which sapphire stood in, and from 7 too low to 9 too high for the others. The permittivities were far better than guessing, but also missed the bars that were set beforehand: the static one through a few crystals with soft modes, and the electronic one narrowly.", "cell": {"method": "Both lattices are from r²SCAN+rVV10 in VASP, and the electrode is strained to fit the film. This is the pair's smallest fit, whose faces needn't be those that would grow. The learned potential PET-MAD, with D3's dispersion, relaxed 32 placings and chose the endings and how the two lie. r²SCAN+rVV10 in our DFT code then relaxed the stack to 0.01 eV/Å, within any symmetry that it nearly had, and with the electrode's last 3 Å held where that potential left it. The DFT runs have no spin. It wasn't searched for unstable modes, and nothing tests whether the two would react.", "film": {"bulk_lattice_lengths_A": [8.062, 8.062, 8.062], "atoms": 77, "thickness_between_outer_atoms_A": 22.7, "plane_at_the_interface_before_relaxing": "2 O and 1 Al"}, "electrode": {"bulk_lattice_lengths_A": [2.845, 2.845, 2.888], "atoms": 32, "thickness_between_outer_atoms_A": 9.2, "plane_at_the_interface_before_relaxing": "2 W", "strain_in_the_plane": "+0.2% and −0.2%"}, "shortest_distance_across": "1.94 Å, from the electrode's W to the film's O"}, "definitions": "The permittivity is along the film's normal. For a film of thickness t, 1/C per area is t/(ε ε₀) plus this one interface's inverse capacitance, and a capacitor's other interface adds its own. t counts from where the film would begin if all its atoms had the density of its middle, and each Å by which that plane is moved into the film adds 11.29/ε m²/F. A negative value only means that the film acts thinner than t. The added oxide thickness is the same quantity in Å of SiO₂. The electrode's imperfect screening is included. A small part of that, the Fermi level's rise within its bands, was worked out from its levels outside the program. Here t counts from 1.39 Å above the electrode's highest atom. Our DFT code's own output counts t from the input's dielectric_boundary, midway between the two sides, and lacks that small part, so it prints another value.", "with_relaxed_ions": {"method": "r²SCAN+rVV10, on 5×5 k-points with 0.15 eV of Gaussian smearing. A charged sheet over the film draws in 3×10¹² electrons per cm², and the values come from a straight line through the potential's change in the film. The ions relax in its field, at 0 K, with the film free along its normal and in shear but clamped in its plane. Constant forces cancel those that the first relaxation left.", "program": "Our DFT code (PAW, 500 eV)", "known_error": "The permittivity was a median of 4% from measurements at room temperature, on 39 crystals, but four of the five measured above 30 came out 18 to 110% too high. The inverse capacitance failed its check, and in trials on about 40 stacks a thicker film, a tighter relaxation or an electrode's finer k-mesh moved it by up to 0.8 m²/F, but for one that then fell into another structure.", "warnings": ["Some of these results are doubtful; see the notes after them."], "errors_from_the_lines_bend_and_any_leak_alone": {"permittivity": 0.1, "inverse_capacitance_m2_per_F": 0.2}, "static_permittivity": 7.96, "inverse_interface_capacitance_m2_per_F": 0.5, "added_oxide_thickness_A": 0.2, "notes_on_the_results": {"warnings": ["The gate stack's results may be inaccurate because the permittivity varies by 1.4% near the middle of the film. Use a thicker film of one material."]}}, "with_frozen_ions": {"method": "r²SCAN+rVV10, on 5×5 k-points with 0.15 eV of Gaussian smearing. A charged sheet over the film draws in 3×10¹² electrons per cm², and the values come from a straight line through the potential's change in the film. The ions are frozen.", "program": "Our DFT code (PAW, 500 eV)", "known_error": "The permittivity was 5% too high on average, against 36 measured crystals. This inverse capacitance wasn't compared with measurements. A k-mesh twice as fine moved it by up to 0.3 m²/F on ten electrodes. VASP repeated it within 0.5 on five of the six stacks that had a value in both codes.", "errors_from_the_lines_bend_and_any_leak_alone": {"permittivity": 0.004, "inverse_capacitance_m2_per_F": 0.07}, "electronic_permittivity": 2.94, "inverse_interface_capacitance_m2_per_F": 0.7, "added_oxide_thickness_A": 0.3}, "bulk_crystal": {"method": "The dielectric response of the film's bulk crystal in r²SCAN+rVV10, along the film's normal, at 0 K and in a fixed cell", "program": "our DFT code", "known_error": "Against measurements, the electronic value was 5% too high on average (41 crystals). The static one was a median of 5% off (43), but up to 60% too high where a mode is soft, and over three times too high in rutile.", "pressure_at_this_lattice_GPa": 0.7, "static_permittivity": 7.88, "electronic_permittivity": 2.94}, "structure": {"about": "As relaxed above. The first 77 atoms are the film's.", "cell_in_the_plane_A": [[5.7, 0.0], [0.0, 5.7]], "symbols": "O Al O Mg O O Al Al O O Mg O O Al Al O O Mg O O Al Al O O Mg O O Al Al O O Mg O O Al Al O O Mg O O Al Al O O Mg O O Al Al O O Mg O O Al Al O O Mg O O Al Al O O Mg O O Al Al O O Mg O Al O N W N W N W N W N W N W N W N W N W N W N W N W N W N W N W N W", "positions_A": "4.09 0.39 39.25; 2.78 1.14 38.63; 1.21 1.77 38.69; 5.57 0.27 38.09; 2.73 3.98 37.00; 2.91 1.53 36.87; 1.29 2.78 36.96; 4.16 2.91 36.63; 5.53 1.60 36.62; 5.60 4.14 36.88; 2.83 5.56 35.84; 4.37 2.93 34.82; 1.20 2.87 34.95; -0.01 4.31 34.81; 5.65 1.44 34.79; 1.24 5.71 34.71; 4.39 5.70 34.68; 2.75 2.85 33.78; -0.03 1.28 32.89; -0.02 4.45 32.89; 4.24 0.00 32.78; 1.39 0.01 32.78; 2.81 4.43 32.66; 2.81 1.28 32.67; -0.05 2.86 31.77; 1.54 0.01 30.86; 4.08 0.01 30.87; 2.81 1.43 30.76; 2.81 4.28 30.76; 4.08 2.86 30.65; 1.53 2.86 30.65; 5.66 0.01 29.75; 2.81 4.13 28.85; 2.81 1.59 28.85; 1.38 2.86 28.74; 4.23 2.86 28.74; -0.04 1.59 28.63; 5.66 4.13 28.63; 2.81 0.01 27.73; 4.39 2.86 26.83; 1.23 2.86 26.83; -0.04 4.28 26.72; -0.04 1.43 26.72; 1.23 0.01 26.61; 4.39 0.01 26.61; 2.81 2.86 25.71; 5.66 1.28 24.81; 5.66 4.44 24.81; 4.24 0.01 24.70; 1.38 0.01 24.70; 2.81 4.44 24.59; 2.81 1.28 24.59; 5.67 2.86 23.69; 1.53 0.01 22.78; 4.08 0.01 22.78; 2.81 1.43 22.68; 2.81 4.28 22.68; 4.09 2.86 22.57; 1.55 2.86 22.57; 5.65 0.01 21.65; 2.82 4.13 20.77; 2.82 1.59 20.77; 1.41 2.86 20.65; 4.24 2.86 20.67; 0.00 1.60 20.55; 0.00 4.11 20.55; 2.84 5.71 19.64; 4.34 2.86 18.75; 1.24 2.86 18.71; 5.61 4.29 18.65; 5.61 1.43 18.65; 1.33 0.01 18.39; 4.49 0.01 18.71; 2.80 2.86 17.55; -0.03 4.33 16.75; 1.15 0.01 16.58; -0.03 1.38 16.75; 2.01 1.43 6.00; 0.88 2.86 6.72; 4.48 2.86 7.16; 3.08 4.28 7.79; 0.89 1.43 8.35; 5.15 2.86 9.14; 3.06 2.86 9.49; 1.66 4.29 10.31; 5.20 1.43 10.79; 3.78 2.86 11.60; 1.64 2.86 11.96; 0.25 4.30 12.83; 3.76 1.43 13.22; 2.33 2.86 14.06; 0.29 2.86 14.37; 4.49 4.14 15.22; 2.01 4.28 6.00; 0.88 0.01 6.72; 4.48 0.01 7.16; 3.08 1.43 7.79; 0.89 4.28 8.35; 5.15 0.01 9.14; 3.07 0.01 9.48; 1.66 1.43 10.31; 5.20 4.28 10.79; 3.74 0.01 11.60; 1.67 0.01 11.94; 0.25 1.41 12.83; 3.76 4.28 13.22; 2.40 0.01 14.19; 0.27 0.01 14.39; 4.49 1.57 15.22"}, "notes_on_the_results": {"warnings": ["At the interface, 1 O of the film's atoms lost at least half of their bonds within it."]}, "run_times": ["structure search with the learned potential PET-MAD and D3 (109 atoms): 291 s on 16 vCPUs (AMD EPYC).", "r²SCAN+rVV10 relaxation of the stack in our DFT code (109 atoms): 520 s on 16 vCPUs (AMD EPYC).", "r²SCAN+rVV10 gating of the stack with frozen ions in our DFT code (109 atoms): 548 s on 16 vCPUs (AMD EPYC).", "r²SCAN+rVV10 gating of the stack with relaxed ions in our DFT code (109 atoms): 1,347 s on 32 vCPUs (AMD EPYC).", "r²SCAN+rVV10 dielectric response of the bulk crystal in our DFT code (14 atoms): 46 s on 16 vCPUs (AMD EPYC)."]}